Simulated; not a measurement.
{"formula": "LiGeSe2", "space_group": "P-1", "property": "point defect", "of": {"defect": "Cl on Se's site", "site": ["Se", "2i", 0.2605, 0.6643, 0.0712]}, "method": {"name": "HSE06 supercell at one k-point, with the atoms held where r²SCAN left them after a search in PBEsol, and corrected for its size", "program": "VASP 6.6.1, with our DFT code for the band gap and the permittivities, and pydefect 0.10.1 for the correction"}, "notes": ["Only the nearest neighbours are listed, so longer bonds may be left out.", "The remaining notes are on the crystal's structure and ground state.", "The gap in r²SCAN is typically 20 to 30% too narrow, by our tests."], "structure": {"cell": {"a": 6.873, "b": 8.739, "c": 10.722, "alpha": 74.21, "beta": 76.09, "gamma": 68.93}, "sites": [["Li", "1a", 0, 0, 0], ["Li", "1f", 0.5, 0, 0.5], ["Li", "2i", 0.0093, 0.3525, 0.6913], ["Li", "2i", 0.4697, 0.3136, 0.176], ["Ge", "2i", 0.0405, 0.0275, 0.2948], ["Ge", "2i", 0.0521, 0.742, 0.5962], ["Ge", "2i", 0.0674, 0.616, 0.947], ["Se", "2i", 0.231, 0.3289, 0.4197], ["Se", "2i", 0.2391, 0.1417, 0.0957], ["Se", "2i", 0.2438, 0.0181, 0.7482], ["Se", "2i", 0.2605, 0.6643, 0.0712], ["Se", "2i", 0.2735, 0.5305, 0.7441], ["Se", "2i", 0.2945, 0.7849, 0.3965]], "relaxed_in": "r²SCAN", "starting_structure": "a measured one from the Crystallography Open Database"}, "values": {"host_band_gap_eV": 2.06, "stable_charges": [1, -1], "transition_levels": [{"charges": "+1/-1", "above_valence_band_eV": 1.37, "below_conduction_band_eV": 0.69}]}, "ground_state": {"method": "r²SCAN", "program": "our DFT code", "energy_above_hull_meV_per_atom": 0, "magnetic_order": "none"}, "notes_on_the_results": {"notes": ["Charges from +1 to −1 were calculated, in a supercell of 72 atoms whose images lie 11.8 Å apart. There, at one mean-value k-point, away from Γ, VASP relaxed 13 defect structures with PBEsol, and then, with r²SCAN, the best at each charge that the defect held. A relaxation stops, often at its first step in the second functional, once it is predicted to gain under 4 meV more in the first or 8 meV in the second, and that gain is counted. One that runs out of steps may have up to 50 meV left. The size correction (after Kumagai and Oba) uses a static permittivity of 11 to 22 by axis. Of three sites it is on the one that is lowest at a charge of +1, by 0.03 and 0.93 eV in PBEsol. Its other charges were started only there, and on another site its levels may differ. Of the six sites that Se has, only three were calculated.", "VASP then ran HSE06 on four of the defect's structures and on the perfect cell, with the atoms held. Those are the states that were stable in r²SCAN or might become so, and the hybrid hasn't tested any other charge. The valence-band top is the perfect cell's highest level, moved by r²SCAN's step from its k-point to the true top, and the gap of 2.1 eV is HSE06's by our DFT code.", "As the Fermi level rises through the gap, the defect's charge goes from +1 to −1. (+1/−1) lies 1.37 eV above the valence-band top and 0.69 eV below the conduction-band bottom. It takes more than one electron at once (negative U), and there the charge 0 lies 0.26 eV higher.", "Counting from the valence-band top, the study from r²SCAN's energies, in the same gap, has (+1/−1) at 1.32 eV.", "At a charge of +1, it has 1 Ge at 2.26 Å and 1 Li at 2.95 Å, where Se had 1 Ge at 2.30 Å and 1 Li at 2.77 Å, and lies 0.3 Å off the site. At a charge of −1, it has 2 Li at 2.34 to 2.47 Å and 1 Ge at 2.76 Å, where Se had 1 Ge at 2.30 Å and 1 Li at 2.77 Å, and lies 0.8 Å off the site."], "on_the_method": {"known_error": "Twenty donors' levels were 0.13 eV from measured ones on average, but the eight deeper than 0.1 eV were 0.3 off and the worst 1.2."}}, "run_times": {"this_property": ["Our DFT code, r²SCAN single point (24 atoms, 18 k-points): 18 s on 4 vCPUs (AMD EPYC).", "Our DFT code, HSE06 single point with band energies (24 atoms, 18 k-points, bands at 4 k-points): 3.5 min on 32 vCPUs (AMD EPYC).", "Our DFT code, r²SCAN single point with band energies (24 atoms, 48 k-points, bands at 4 k-points): 17 s on 16 vCPUs (AMD EPYC).", "Our DFT code, r²SCAN DFPT Γ-point phonons, permittivity and Born charges with their ground state (24 atoms, 30 k-points, further k-points of its own for the field's response): 5.2 min on 16 vCPUs (AMD EPYC).", "Our DFT code, r²SCAN DFPT Γ-point phonons with their ground state (24 atoms, 120 k-points): 8.8 min on 16 vCPUs (AMD EPYC).", "pydefect, finite-size charge corrections, 28 runs: 2 to 6 s each on 4 vCPUs (AMD EPYC), summing to 93 s.", "Its runs, timed or not, include those on the perfect crystal, and the semilocal search for the defect's structures."]}}